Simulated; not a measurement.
{"formula": "Sc6Co2Pd", "space_group": "Immm", "property": "Bader charges", "method": {"name": "r²SCAN, with Bader's analysis of the density", "program": "our DFT code", "known_error": "In our tests on over 100 crystals, our DFT code's and VASP's mean charges of an element differed by 0.01 e in the median, and by about 0.3 e at most, in perchlorates, where our DFT code's match a calculation with all the electrons."}, "notes": ["Sites are numbered by element in the order of the structure's list, and are given only where an element's atoms differ by 0.05 e or more.", "A Bader charge is not an oxidation state: in a salt it's usually smaller, and in an alloy it also counts how the atoms share the space.", "Our own script averages the atoms' charges, and gives any maximum of the density on a bond between two like atoms of a non-metal or metalloid to those atoms.", "Electrons between the atoms, as in an electride, count as an atom's unless the density has a maximum there.", "The remaining notes are on the crystal's structure and ground state.", "r²SCAN puts the magnetic metals Cr, Fe and Co too low in energy beside many of their compounds, so one that has been made can seem unstable, most of all where that element is among its competing phases."], "caution": "The crystal's structure or ground state is in some doubt; see the notes after the results.", "values": {"mean_charges_e": {"Sc": 1.15, "Co": -2.11, "Pd": -2.67}, "charges_of_unlike_sites_e": {"Sc1": 1.24, "Sc2": 0.97, "Sc3": 1.24, "Co1": -2.04, "Co2": -2.19, "Pd1": -2.54, "Pd2": -2.79}, "mean_basin_volumes_Å3": {"Sc": 14.6, "Co": 24.5, "Pd": 35.2}}, "structure": {"cell": {"a": 8.649, "b": 8.873, "c": 8.953}, "sites": [["Sc", "8l", 0, 0.1911, 0.1743], ["Sc", "8m", 0.3044, 0, 0.2487], ["Sc", "8n", 0.3178, 0.2713, 0], ["Co", "4e", 0.1567, 0, 0], ["Co", "4i", 0, 0, 0.3813], ["Pd", "2b", 0, 0.5, 0.5], ["Pd", "2d", 0.5, 0, 0.5]], "relaxed_in": "r²SCAN", "starting_structure": "a calculated one from the Alexandria database"}, "ground_state": {"method": "r²SCAN", "program": "our DFT code", "energy_above_hull_meV_per_atom": 39, "magnetic_order": "antiferromagnetic"}, "notes_on_the_results": {"notes": ["The remaining notes are on the crystal's structure and ground state.", "DFT often gives a metal weak moments that the real one lacks, so this one's may not be real."]}, "run_times": {"this_property": ["Our DFT code, r²SCAN single point with Bader charges, 2 runs (36 atoms, 128 k-points, spin-polarised): 4.4 to 8.2 min each on 16 vCPUs (AMD EPYC)."]}}